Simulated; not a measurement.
{"formula": "Cs4TlCa3F12", "space_group": "Im-3m", "property": "orbital make-up of the electronic states", "method": {"name": "r²SCAN, with Löwdin's projections of the states", "program": "our DFT code", "known_error": "In our tests on 61 crystals, our DFT code and VASP agreed within 0.05 eV on a centre and 1 point on a share nine times in ten, but another choice of orbitals often changes a share by 10 to 60% of itself, and typically moves a centre by 0.1 eV, or by 0.3 for an early metal's d and 0.7 for a metal's p."}, "notes": ["Our DFT code projects the states on free atoms' orbitals, made orthogonal by Löwdin's method, and our own script averages over energy, so counts and shares are approximate.", "A shell's centre is the mean energy of the middle 80% of its filled states, over all its element's atoms, and its marks are the means around their 10% and 90% points. Its count includes its share of the bonds, so a formally empty shell has one too.", "What a shell has below the lowest energy that is counted, as in the 2s bands of N, O and F, is left out, so its count can be short.", "Energies are from the valence-band top, and states are counted down to −12 eV, or −17 for Cs 5p and Tl 6s. A shell may have gaps between its marks, so its centre is a mean and needn't be a level. Weight in a distant band can pull a mark far out, and the centre too.", "The shares of the highest filled and the lowest empty state are means over any states that are degenerate with them. Those within 0.3 eV can differ, since a flatter band nearby can outweigh that state.", "The rest of the states lies in shells that aren't named, such as most elements' outer s, or in no orbital, as between the atoms. Most metals' empty p shells aren't projected on, so their neighbours' counts and shares take in part of that weight.", "The empty d shell of Ca is projected on for the shares, and not for the counts.", "The empty d shell of Cs isn't projected on, so the other atoms' shares take in part of that weight.", "The d shell of Ca is wide enough to take in part of the neighbours' states, so its weight in the filled states can be too high.", "These states are calculated without spin–orbit coupling, which would split Cs 5p and Tl 6p.", "The remaining notes are on the crystal's structure and ground state.", "r²SCAN can choose the wrong magnetic order, or give one to a crystal that really has none."], "caution": "The crystal's structure or ground state is in some doubt; see the notes after the results.", "values": {"filled_shells": {"Cs 5p": {"electrons_per_atom": 5.9, "centre_eV": -7.59, "lower_mark_eV": -7.8, "upper_mark_eV": -6.7}, "Tl 6s": {"electrons_per_atom": 1.2, "centre_eV": -3.86, "lower_mark_eV": -7.0, "upper_mark_eV": 0.0}, "Tl 6p": {"electrons_per_atom": 0.5, "centre_eV": -5.26, "lower_mark_eV": -7.7, "upper_mark_eV": -4.3}, "F 2p": {"electrons_per_atom": 5.8, "centre_eV": -3.82, "lower_mark_eV": -4.8, "upper_mark_eV": -3.3}}, "shares_within_0.3_eV_of_the_valence_band_top_percent": {"Tl 6s": 52, "F 2p": 36, "Ca 3d": 3, "the rest": 9}, "shares_within_0.3_eV_of_the_conduction_band_bottom_percent": {"Tl 6s": 53, "F 2p": 34, "Ca 3d": 3, "the rest": 10}, "shares_of_the_highest_filled_state_percent": {"Tl 6s": 52, "F 2p": 38, "Ca 3d": 2, "the rest": 8}, "shares_of_the_lowest_empty_state_percent": {"Tl 6s": 51, "F 2p": 32, "Ca 3d": 4, "the rest": 13}}, "structure": {"cell": {"a": 9.145}, "sites": [["Cs", "8c", 0.25, 0.25, 0.25], ["Tl", "2a", 0, 0, 0], ["Ca", "6b", 0, 0.5, 0.5], ["F", "12d", 0.25, 0, 0.5], ["F", "12e", 0.2582, 0, 0]], "relaxed_in": "r²SCAN", "starting_structure": "a calculated one from the Alexandria database"}, "ground_state": {"method": "r²SCAN", "program": "our DFT code", "energy_above_hull_meV_per_atom": 45, "magnetic_order": "antiferromagnetic"}, "notes_on_the_results": {"notes": ["The highest energy at which Cs 5p holds most of the states is −7.29 eV, and the next band begins 0.40 eV above that.", "The remaining notes are on the crystal's structure and ground state.", "A non-collinear magnetic order, of which none was calculated, is likely to be lower.", "Where a spin is spread over several atoms, as here, the gap in r²SCAN was typically about half of HSE06's in our tests.", "By the formula's charges, its Tl has a partly filled s shell, so in the real crystal those ions may split into two valences, and have no moments. In our tests the lowest forms of BaBiO₃, SrBiO₃ and BiO₂ had two Bi sites and no moments."]}, "run_times": {"this_property": ["Our DFT code, r²SCAN single point with density of states, 2 runs (40 atoms, 48 k-points, 320-point k-mesh for the density of states, spin-polarised): 2.6 min each on 16 vCPUs (Intel Xeon).", "Of these, the runs added for the analysis of the shells (methods run: r²SCAN) used 42 vCPU-minutes.", "Of these, the runs added for the analysis of the band edges (methods run: r²SCAN) used 42 vCPU-minutes.", "A calculation may also rest on runs that weren't added for it."]}}